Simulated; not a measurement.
{"formula": "LaSbS2Br2", "space_group": "P2_1/c", "property": "band gap under pressure", "method": {"name": "r²SCAN+rVV10, from cells of slightly less and more volume with the shape and atoms relaxed, at 0 K", "program": "dft", "known_error": "In our tests of r²SCAN on nine mostly stiff crystals without moments, the gap's dE/d ln V was on average 1.0 eV from the measured one and its dE/dP 7 meV per GPa, though a soft crystal's error per GPa can be many times that."}, "notes": ["Its molecules, chains or layers are only weakly bound to one another, so the modulus, and any slope per GPa, is rough.", "The slopes leave out spin–orbit coupling, which can change them.", "The remaining notes are on the crystal's structure and ground state.", "The gap in r²SCAN+rVV10 is typically 20 to 30% too narrow, by our tests."], "caution": "Some of these results are doubtful; see the notes after them.", "structure": {"cell": {"a": 8.796, "b": 9.226, "c": 17.235, "beta": 104.43}, "sites": [["La", "4e", 0.1125, 0.1307, 0.2354], ["La", "4e", 0.3775, 0.6239, 0.256], ["Sb", "4e", 0.2277, 0.6584, 0.9462], ["Sb", "4e", 0.2328, 0.0464, 0.9569], ["S", "4e", 0.0287, 0.6498, 0.4492], ["S", "4e", 0.1613, 0.6699, 0.8017], ["S", "4e", 0.1644, 0.0703, 0.8121], ["S", "4e", 0.4262, 0.6481, 0.4483], ["Br", "4e", 0.0532, 0.617, 0.1261], ["Br", "4e", 0.3375, 0.5668, 0.6573], ["Br", "4e", 0.3419, 0.1801, 0.6647], ["Br", "4e", 0.4223, 0.1208, 0.3685]], "relaxed_in": "r²SCAN+rVV10", "starting_structure": "a measured one from the Crystallography Open Database"}, "values": {"gap_slope_with_pressure_meV_per_GPa": -21.7, "gap_slope_with_log_volume_eV": 0.52, "least_direct_gap_slope_with_log_volume_eV": 1.03, "hydrostatic_bulk_modulus_GPa": 23.9}, "ground_state": {"method": "r²SCAN+rVV10", "program": "dft", "energy_above_hull_meV_per_atom": 0, "band_gap_eV": 2.45, "band_gap_with_spin_orbit_eV": 2.38, "magnetic_order": "none"}, "notes_on_the_results": {"notes": ["With 2% less and more volume (steps of 0.02 in ln V), and the shape and atoms relaxed, the pressure changes by +0.52 and −0.43 GPa, which is a bulk modulus of 23.9 GPa. Each 1% of volume changes a by 0.06%, b by 0.28% and c by 0.62%, and the angles too.", "The r²SCAN+rVV10 gap changes by −9 meV when squeezed and by +12 meV when stretched, so dE/d ln V is 0.52 eV and dE/dP is −21.7 meV per GPa.", "The least direct gap changes by −22 meV when squeezed and by +20 meV when stretched, so its dE/d ln V is 1.03 eV and its dE/dP is −43.1 meV per GPa.", "A slope of under 1 eV in the volume is within the method's error, so even its sign is unsure."]}, "run_times": {"this_property": ["r²SCAN+rVV10 relaxation in a fixed cell, 9 runs (48 atoms, 36 k-points): from 33 s (1 step) to 3.5 min (5 steps) on 16 vCPUs (Intel Xeon), summing to 19 min.", "r²SCAN+rVV10 single point with band energies, 3 runs (48 atoms, 12 k-points, bands at 23 k-points): 41 to 68 s each on 16 vCPUs (Intel Xeon), summing to 2.6 min.", "Together these used 5.7 vCPU-hours."]}}